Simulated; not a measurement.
{"formula": "Sr2CuAu3Sn4", "space_group": "P-4m2", "property": "Bader charges", "method": {"name": "r²SCAN, with Bader's analysis of the density", "program": "our DFT code", "known_error": "In our tests on over 100 crystals, our DFT code's and VASP's mean charges of an element differed by 0.01 e in the median, and by about 0.3 e at most, in perchlorates, where our DFT code's match a calculation with all the electrons."}, "notes": ["Sites are numbered by element in the order of the structure's list, and are given only where an element's atoms differ by 0.05 e or more.", "A Bader charge is not an oxidation state: in a salt it's usually smaller, and in an alloy it also counts how the atoms share the space.", "Our own script averages the atoms' charges, and gives any maximum of the density on a bond between two like atoms of a non-metal or metalloid to those atoms.", "Electrons between the atoms, as in an electride, count as an atom's unless the density has a maximum there.", "The values leave out spin–orbit coupling.", "The remaining notes are on the crystal's structure and ground state.", "r²SCAN puts grey tin, the reference for Sn, about 0.1 eV per atom too far below white tin, the metal (against the real difference in Mehl et al., arXiv:2010.07168). So a metal's formation energy can be about 0.1 eV too high for each Sn atom, as our fit to measured intermetallics also finds, with a wide scatter. That changes its energy above the hull only where elemental Sn is a competing phase."], "structure": {"cell": {"a": 4.635, "c": 11.397}, "sites": [["Sr", "2g", 0, 0.5, 0.2379], ["Cu", "1a", 0, 0, 0], ["Au", "1b", 0.5, 0.5, 0], ["Au", "2g", 0, 0.5, 0.642], ["Sn", "1c", 0.5, 0.5, 0.5], ["Sn", "1d", 0, 0, 0.5], ["Sn", "2g", 0, 0.5, 0.8779]], "relaxed_in": "r²SCAN", "starting_structure": "a calculated one from the Alexandria database"}, "values": {"mean_charges_e": {"Sr": 1.44, "Cu": -0.24, "Au": -1.11, "Sn": 0.17}, "charges_of_unlike_sites_e": {"Au1": -1.0, "Au2": -1.16, "Sn1": 0.27, "Sn2": 0.27, "Sn3": 0.06}, "mean_basin_volumes_Å3": {"Sr": 20.2, "Cu": 18.5, "Au": 28.6, "Sn": 25.0}}, "ground_state": {"method": "r²SCAN", "program": "our DFT code", "energy_above_hull_meV_per_atom": 12, "magnetic_order": "none"}, "run_times": {"this_property": ["Our DFT code, r²SCAN single point with Bader charges (10 atoms, 384 k-points): 40 s on 4 vCPUs (AMD EPYC)."]}}